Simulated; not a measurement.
{"formula": "YZr4Zn5", "space_group": "P4/mmm", "property": "optical response and colour of a metal", "method": {"name": "r²SCAN", "program": "dft", "known_error": "In our tests on 21 metals, its reflectance near 633 nm missed the measured one by 4 percentage points in the median, but by 19 to 28 in copper, TiN and AuAl₂, and in an earlier test by 38 in VN."}, "notes": ["The spectrum is that of independent particles, without local fields or spin–orbit coupling. The free electrons' damping isn't calculated, but taken as 0.1 eV. The transitions between bands are smeared by 0.1 eV, and their lifetimes, which would smooth peaks and dips, are left out.", "A reflectance is a flat surface's at normal incidence, and the colour is that of its mirror reflection in daylight. They and ε are means over polarisations. The film is free-standing and has that mean ε, and the sunlight is AM1.5G. The sphere is far smaller than the wavelength, and a value for a range is a mean over photon energy.", "The lowest plasmon is taken as the first energy at which ε₁ rises through zero with an ε₂ under 2, or under 5 if that zero is sharp. The strongest peak of energy loss can lie far higher. Over 8 eV ε₁ often grazes zero, so the plasmon can be many eV wide, and another zero could have counted. Its energy hasn't been tested against measurement."], "structure": {"cell": {"a": 3.369, "c": 16.828}, "sites": [["Y", "1a", 0, 0, 0], ["Zr", "2g", 0, 0, 0.2078], ["Zr", "2g", 0, 0, 0.4026], ["Zn", "1d", 0.5, 0.5, 0.5], ["Zn", "2h", 0.5, 0.5, 0.1137], ["Zn", "2h", 0.5, 0.5, 0.3054]], "relaxed_in": "r²SCAN", "starting_structure": "a calculated one from the Alexandria database"}, "values": {"unscreened_plasma_energy_of_free_electrons_eV": 2.2, "least_unscreened_plasma_energy_over_polarisations_eV": 1.5, "polarisation_of_plasmon_and_onset": "across c", "lowest_plasmon_eV": 14.68, "interband_onset_eV": null, "reflectance_percent": {"450 nm": 51, "550 nm": 56, "633 nm": 55, "650 nm": 55}, "permittivity_at_633_nm": {"ε1": 4.4, "ε2": 25}, "interband_ε2": {"0.5 eV": 50, "0.75 eV": 37, "1 eV": 25, "1.25 eV": 23, "1.5 eV": 23, "2 eV": 24, "3 eV": 15, "5 eV": 6.3}, "colour_CIELAB": {"L*": 79, "a*": -2, "b*": 3, "C*": 4}, "sunlight_absorbed_by_an_opaque_piece_percent": 46, "daylight_through_a_10_nm_film_percent": 19, "width_of_hyperbolic_range_eV": 0.0, "absorption_of_a_small_sphere_in_water_um2_per_um3": {"400 to 700 nm": 14, "700 to 1350 nm": 4.5}, "mean_interband_ε2_from_800_to_2500_nm": 30}, "ground_state": {"method": "r²SCAN", "program": "dft", "energy_above_hull_meV_per_atom": 16, "magnetic_order": "none"}, "notes_on_the_results": {"notes": ["The free electrons' plasma energy is 2.20 eV (2.5 across c and 1.5 along c). The plasmon is given for light polarised across c, where the crystal conducts best. That polarisation's ε₁ first rises through zero at 0.44 eV, but with an ε₂ of 52 that is too damped to count as a plasmon. The lowest zero that is sharp, or has little loss, is the plasmon at 14.68 eV. By axis, the lowest plasmons are: none under 8 eV (a zero at 0.44 eV is too damped) across c and 5.70 eV (a zero at 0.68 eV is too damped) along c.", "Up to 8 eV, the mean ε₂ of the transitions between bands has a local peak of 9.7 at 7.5 eV. For light polarised across c, the ε₂ of the transitions between bands is already over 1 at 0.3 eV, the lowest energy that is looked at, so no onset is given. A clear window, in which it stays under 1 just above the plasmon, is looked for only where the plasmon lies under 5 eV.", "At 633 nm, depending on the polarisation, it reflects 56% across c and 53% along c, a contrast of 3 points.", "The absorption of a small sphere of it in water has no strong, clear peak between 0.5 and 5 eV, but rises to 77 μm² per μm³ by 5 eV. The sphere's plasmon needs ε₁ near −3.5 and a small ε₂.", "From 2.81 eV to 3.08 eV, ε₁ is negative for one polarisation and positive for another, and that is the widest of several such stretches. But to count as hyperbolic it has to be larger in size than ε₂ in both, and no such range is 0.05 eV wide. Within that stretch it comes nearest at 2.96 eV, where ε is −1.4 + 15i across c and 1.1 + 16i along c."]}, "run_times": {"this_property": ["r²SCAN single point with independent-particle optics (10 atoms, 324 k-points, 162-point k-mesh for the optics, 142 bands, k·p interpolation between the k-points): 81 s on 4 vCPUs (AMD EPYC)."]}}